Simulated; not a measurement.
{"material": "amorphous SiO₂/largely crystalline HfO₂ with an oxide layer of 75% Rb and 25% Mg", "family": "dipole layers between amorphous silica and largely crystalline hafnia", "design": {"dopant": "Rb", "codopant": "Mg", "share": 25}, "added_cations_1e14_per_cm2": {"Mg": 1.81, "Rb": 5.44}, "method": "Learned potentials made this structure. NEP89 quenched the two films, and PET-MAD relaxed them, and then, with every mass set to 25 u, melted the middle of the stack at 5000 K, held it at 3200 K for 4.5 ps, cooled it to 1400 K in 9 ps and then to 100 K, and relaxed it. r²SCAN at 500 eV (PAW, Γ point, dipole correction) then relaxed it for up to 12 steps, towards 0.12 eV/Å. Atoms tagged 0 stayed where the potentials put them, and those tagged 2 moved as one body. The undoped stacks' and crystalline oxides' values were calculated beforehand in the DFT code, with the same PAW files. A threshold shift is the vacuum step of a blank, which is the same stack with a layer of HfO₂, less this stack's.", "check_against_measurements": "This method missed its check: for six elements, differences between mean shifts were 0.32 V off, where 0.25 was allowed and predicting no change gives 0.44. That supports a large change's direction, and not its size. The other quantities are unchecked. No measured shift was compared for Rb.", "limits": "There is no silicon channel, gate metal or fixed charge, and the layer was put at the interface by hand. The potentials have no explicit long-range electrostatics. PET-MAD's energies favour large dipoles more than r²SCAN's do, so it probably exaggerates differences between layers. The slab's free faces can set its gap. The melt's height is fixed by an assumed volume for each oxide, which the added thickness mostly repeats.", "note": "This is one small glass. Its step scatters from glass to glass by 0.6 to 1.2 V, depending on the layer, so only the mean of many is a prediction. A state's shares are as the DFT code divides it among the atoms, and another division would give other shares.", "zero_of_the_shifts": "The blank only adds HfO₂ to HfO₂, which should shift nothing, yet its vacuum step lies 0.26 ± 0.05 V from that of the stack with no layer, for an unknown cause. So the zero of these shifts is unsure by about that much, and those from the blank were mostly more negative than the measured ones.", "threshold_shift_of_all_cells_V": {"mean": -1.719, "standard_error": 0.12, "cells": 122, "mean_from_the_stack_with_no_layer": -1.463}, "r2SCAN": {"vacuum_step_hafnia_less_silica_eV": 4.494, "slab_gap_eV": 0.914, "highest_filled_state_shares": {"Si": 0.0, "O": 0.95, "Hf": 0.04, "Mg": 0.0, "Rb": 0.0}, "lowest_empty_state_shares": {"Si": 0.31, "O": 0.68, "Hf": 0.0, "Mg": 0.0, "Rb": 0.02}, "threshold_shift_V": -4.89, "largest_force_left_eV_per_angstrom": 0.877, "dopants": {"Mg": {"effective_coordination_number": 4.34, "oxygen_bond_angstrom": 1.994, "share_of_its_oxygens_on_Si": 0.11, "share_of_its_oxygens_on_Hf": 1.0}, "Rb": {"effective_coordination_number": 6.14, "oxygen_bond_angstrom": 2.884, "share_of_its_oxygens_on_Si": 0.74, "share_of_its_oxygens_on_Hf": 0.54}}, "Si_O_Si_bridges": 41, "oxygens_on_one_Si": 13, "O_O_bonds": 0}, "structure_from_the_learned_potentials": {"cell_angstrom": [10.5, 10.5, 30.0], "elements": "Si O O Si Si Si Si O O Si Si O Si O O O O O O Si O O Si O O O O Si O Si O Si O O O O O O Si O O O Si O Si O Si Si O Si O Si Si O O Si O O O O O O O Si O Si O O O O O O O O O O Hf O O O O O O Hf Hf O Hf Hf Hf Hf O Hf O O Hf Hf Hf O O O O O O Hf Hf O O O O O O O Hf O O Hf O O O O O Hf O Hf O O O O O O O Hf O Hf O Hf Hf O O O Hf O Hf Hf Mg O Rb Rb O O Rb Rb Rb Rb O O Mg", "tags": "1110011111001010100011011001101010001010101110000111001010011011011101011112112112111111121112112111212211211121221112212111221212211211211122111111111111111", "positions_angstrom": [[9.095, 1.26, 13.797], [4.233, 9.833, 9.783], [4.619, 0.866, 12.044], [3.596, 3.694, 6.617], [5.059, 10.08, 8.437], [8.981, 3.629, 11.939], [1.845, 6.263, 12.437], [9.6, 2.448, 12.788], [10.102, 1.372, 15.091], [1.377, 9.077, 12.379], [6.963, 6.134, 8.204], [6.933, 4.547, 8.495], [9.38, 9.855, 11.124], [4.485, 0.013, 5.226], [3.664, 5.601, 16.025], [4.47, 0.942, 7.74], [1.468, 4.144, 14.969], [0.477, 1.61, 7.884], [4.698, 9.013, 7.289], [1.615, 8.083, 7.076], [1.984, 5.421, 11.018], [10.424, 5.959, 9.294], [4.222, 6.594, 6.57], [10.239, 4.058, 11.051], [7.758, 3.415, 10.88], [10.227, 4.294, 7.226], [6.672, 10.283, 8.603], [3.621, 0.366, 10.992], [4.658, 2.93, 16.641], [5.058, 1.201, 6.223], [8.536, 4.746, 12.996], [3.952, 9.093, 5.825], [9.898, 0.103, 9.727], [4.401, 7.62, 5.289], [2.312, 8.982, 5.866], [0.42, 6.954, 7.003], [2.864, 5.649, 13.511], [8.428, 6.353, 7.502], [4.26, 2.432, 9.05], [5.656, 6.439, 7.312], [0.078, 8.818, 11.436], [4.059, 3.789, 8.164], [3.884, 1.478, 16.407], [7.594, 1.54, 14.311], [7.169, 3.216, 9.407], [4.502, 2.638, 5.773], [7.608, 0.792, 7.704], [0.862, 3.185, 7.701], [8.03, 2.126, 8.576], [7.316, 7.664, 11.032], [9.116, 0.099, 12.574], [0.748, 4.855, 10.139], [9.959, 5.845, 7.742], [2.048, 3.235, 6.6], [7.966, 9.148, 10.763], [10.395, 0.1, 8.137], [6.908, 7.04, 9.526], [1.39, 3.783, 9.127], [3.802, 5.15, 5.968], [3.184, 1.692, 9.939], [5.164, 0.733, 15.73], [8.996, 0.065, 7.275], [0.298, 6.164, 12.804], [2.311, 5.507, 15.138], [0.916, 9.347, 7.876], [9.19, 6.241, 12.996], [5.714, 2.5, 9.648], [6.043, 7.585, 11.937], [6.688, 1.162, 6.388], [2.338, 7.765, 12.101], [2.917, 7.122, 7.484], [8.587, 6.851, 11.635], [1.203, 0.836, 20.531], [1.361, 3.547, 20.241], [0.269, 9.038, 19.838], [6.824, 0.216, 24.774], [0.523, 4.419, 18.702], [5.525, 9.751, 18.815], [8.754, 5.992, 23.134], [6.786, 3.852, 20.646], [0.384, 9.236, 17.136], [10.018, 3.952, 22.392], [7.275, 4.183, 15.569], [4.213, 4.655, 17.839], [10.317, 8.124, 15.536], [3.291, 0.859, 17.794], [0.977, 2.628, 16.25], [4.258, 8.346, 19.646], [10.44, 2.279, 21.141], [5.351, 5.792, 23.643], [9.226, 7.562, 21.046], [5.644, 2.331, 21.808], [3.396, 10.121, 20.496], [3.664, 9.384, 23.602], [7.106, 10.181, 19.983], [10.452, 5.879, 21.811], [7.69, 7.57, 22.427], [3.926, 2.194, 20.78], [6.177, 1.536, 19.775], [8.807, 9.517, 15.539], [6.736, 4.794, 24.617], [8.685, 1.197, 20.143], [0.456, 7.493, 22.898], [5.584, 9.835, 23.583], [1.628, 10.232, 18.896], [2.174, 3.82, 17.6], [7.498, 2.659, 22.684], [6.276, 6.096, 21.864], [4.969, 6.659, 18.554], [3.662, 7.52, 21.323], [2.076, 2.455, 22.518], [2.747, 8.608, 18.455], [2.828, 0.527, 22.346], [6.149, 7.863, 23.754], [0.988, 9.157, 13.917], [6.241, 5.643, 19.882], [3.954, 4.689, 19.787], [6.469, 0.248, 21.966], [4.71, 4.079, 22.62], [8.408, 9.423, 18.471], [3.597, 6.524, 24.145], [2.954, 3.93, 21.505], [0.463, 1.232, 17.739], [6.648, 2.405, 15.919], [8.632, 9.25, 23.045], [9.976, 0.784, 22.489], [7.83, 1.672, 17.33], [8.988, 2.379, 24.723], [6.633, 8.396, 20.784], [1.924, 5.618, 22.111], [4.544, 1.27, 23.17], [7.653, 2.809, 19.196], [7.879, 6.383, 19.099], [8.266, 0.908, 23.604], [1.384, 6.792, 15.411], [10.316, 9.31, 21.844], [8.39, 4.035, 23.818], [9.468, 3.544, 19.645], [0.31, 6.147, 19.634], [6.213, 4.192, 18.212], [2.547, 7.651, 22.901], [1.542, 9.582, 22.65], [9.324, 0.153, 17.074], [9.481, 7.601, 18.93], [8.845, 5.222, 16.084], [2.589, 1.62, 15.452], [2.185, 2.506, 12.893], [6.653, 7.979, 16.808], [2.222, 10.283, 11.598], [10.037, 3.93, 16.959], [6.25, 9.859, 13.518], [4.131, 6.962, 10.149], [3.259, 8.831, 15.851], [5.695, 5.436, 13.757], [9.495, 6.893, 16.984], [8.901, 6.834, 14.444], [4.395, 0.931, 19.366]]}, "structure_after_r2SCAN": {"cell_angstrom": [10.5, 10.5, 30.0], "elements": "Si O O Si Si Si Si O O Si Si O Si O O O O O O Si O O Si O O O O Si O Si O Si O O O O O O Si O O O Si O Si O Si Si O Si O Si Si O O Si O O O O O O O Si O Si O O O O O O O O O O Hf O O O O O O Hf Hf O Hf Hf Hf Hf O Hf O O Hf Hf Hf O O O O O O Hf Hf O O O O O O O Hf O O Hf O O O O O Hf O Hf O O O O O O O Hf O Hf O Hf Hf O O O Hf O Hf Hf Mg O Rb Rb O O Rb Rb Rb Rb O O Mg", "tags": "1110011111001010100011011001101010001010101110000111001010011011011101011112112112111111121112112111212211211121221112212111221212211211211122111111111111111", "positions_angstrom": [[9.162, 1.253, 13.712], [4.232, 9.827, 9.766], [4.712, 0.856, 11.999], [3.596, 3.694, 6.617], [5.059, 10.08, 8.437], [8.952, 3.717, 11.923], [1.899, 6.177, 12.464], [9.507, 2.444, 12.638], [10.391, 1.314, 14.748], [1.432, 9.003, 12.392], [6.963, 6.134, 8.204], [6.933, 4.547, 8.495], [9.446, 9.805, 11.108], [4.485, 0.013, 5.226], [3.725, 5.402, 15.99], [4.47, 0.942, 7.74], [1.596, 3.914, 15.004], [0.477, 1.61, 7.884], [4.698, 9.013, 7.289], [1.615, 8.083, 7.076], [2.041, 5.402, 10.98], [10.482, 5.982, 9.259], [4.222, 6.594, 6.57], [10.18, 4.077, 10.955], [7.694, 3.521, 10.881], [10.227, 4.294, 7.226], [6.672, 10.283, 8.603], [3.66, 0.341, 11.012], [4.651, 2.712, 16.35], [5.058, 1.201, 6.223], [8.577, 4.845, 12.997], [3.952, 9.093, 5.825], [9.927, 0.086, 9.708], [4.401, 7.62, 5.289], [2.312, 8.982, 5.866], [0.42, 6.954, 7.003], [2.916, 5.415, 13.431], [8.428, 6.353, 7.502], [4.246, 2.445, 9.082], [5.656, 6.439, 7.312], [0.164, 8.785, 11.388], [4.059, 3.789, 8.164], [4.01, 1.178, 16.301], [7.718, 1.473, 14.356], [7.168, 3.224, 9.415], [4.502, 2.638, 5.773], [7.608, 0.792, 7.704], [0.862, 3.185, 7.701], [8.03, 2.126, 8.576], [7.39, 7.615, 10.976], [9.167, 0.07, 12.508], [0.766, 4.875, 10.148], [9.959, 5.845, 7.742], [2.048, 3.235, 6.6], [8.043, 9.092, 10.713], [10.395, 0.1, 8.137], [6.869, 7.096, 9.461], [1.39, 3.783, 9.127], [3.802, 5.15, 5.968], [3.187, 1.684, 9.954], [5.383, 0.474, 15.775], [8.996, 0.065, 7.275], [0.331, 6.089, 12.688], [2.383, 5.307, 15.095], [0.916, 9.347, 7.876], [9.237, 6.342, 12.85], [5.71, 2.507, 9.63], [6.15, 7.509, 11.921], [6.688, 1.162, 6.388], [2.406, 7.688, 12.155], [2.917, 7.122, 7.484], [8.676, 6.715, 11.361], [1.461, 0.196, 20.479], [1.705, 2.948, 20.145], [0.515, 8.464, 19.702], [7.055, -0.365, 24.677], [0.692, 3.799, 18.707], [5.74, 9.23, 18.695], [8.985, 5.412, 23.037], [6.972, 3.329, 20.522], [0.626, 8.944, 17.129], [10.249, 3.371, 22.296], [7.329, 4.064, 15.552], [4.328, 4.275, 17.705], [10.374, 8.004, 15.505], [3.5, 0.524, 17.719], [1.06, 2.27, 16.131], [4.476, 7.797, 19.521], [10.893, 1.748, 21.205], [5.582, 5.212, 23.547], [9.415, 6.974, 20.913], [5.865, 1.767, 21.738], [3.686, 9.566, 20.393], [3.895, 8.803, 23.505], [7.271, 9.524, 19.912], [10.68, 5.31, 21.74], [7.921, 6.99, 22.331], [4.168, 1.655, 20.683], [6.45, 0.952, 19.772], [8.977, 9.424, 15.778], [6.967, 4.213, 24.521], [8.931, 0.37, 19.665], [0.687, 6.913, 22.801], [5.815, 9.254, 23.487], [1.888, 9.721, 18.771], [2.373, 3.52, 17.568], [7.729, 2.078, 22.588], [6.544, 5.49, 21.787], [5.23, 6.13, 18.395], [3.863, 6.945, 21.183], [2.307, 1.875, 22.422], [3.009, 8.127, 18.278], [3.059, -0.053, 22.25], [6.38, 7.282, 23.657], [1.04, 9.102, 13.911], [6.424, 5.096, 19.834], [4.333, 4.177, 19.702], [6.7, -0.333, 21.87], [4.941, 3.499, 22.524], [8.53, 8.675, 18.457], [3.828, 5.943, 24.049], [3.235, 3.386, 21.412], [0.689, 0.947, 17.683], [6.76, 2.278, 16.07], [8.863, 8.669, 22.948], [10.207, 0.203, 22.392], [8.122, 1.336, 17.242], [9.22, 1.799, 24.626], [6.776, 7.693, 20.627], [2.156, 5.038, 22.015], [4.775, 0.689, 23.074], [7.886, 2.22, 19.153], [8.159, 5.577, 18.792], [8.497, 0.328, 23.508], [1.477, 6.631, 15.185], [10.562, 8.747, 21.724], [8.621, 3.454, 23.722], [9.735, 2.816, 19.724], [0.517, 5.549, 19.558], [6.433, 3.367, 18.0], [2.778, 7.07, 22.805], [1.774, 9.002, 22.553], [9.481, -0.216, 17.487], [9.716, 7.039, 18.818], [8.642, 4.823, 16.817], [2.697, 1.233, 15.364], [2.102, 2.385, 12.883], [6.79, 7.748, 16.576], [2.296, 10.205, 11.604], [10.132, 3.53, 16.998], [6.416, 9.776, 13.538], [4.174, 6.978, 10.223], [3.393, 8.594, 15.663], [5.768, 5.224, 13.769], [9.602, 6.591, 16.793], [8.939, 7.3, 14.043], [4.654, 0.418, 19.259]]}, "run_times": ["melt and quench of 2 cells with the learned potential PET-MAD, 64 runs (157 atoms): 2,213 to 6,063 s each on 4 vCPUs (AMD EPYC, Intel Xeon).", "r²SCAN relaxation, 122 runs (157 atoms): 121 to 1,077 s each on 16 vCPUs (AMD EPYC, Intel Xeon).", "HSE06 single point, 4 runs (157 atoms): 434 to 821 s each on 16 vCPUs (AMD EPYC, Intel Xeon)."]}